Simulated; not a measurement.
{"formula": "Ca8P5", "space_group": "Amm2", "property": "magnetic ground state among collinear orders", "method": {"name": "r²SCAN+rVV10", "program": "dft", "known_error": "On metals with no moment on V to Ni or in an f shell in our tests, it told rightly whether a magnet has a net moment or is an antiferromagnet in 4 of 7, gave moments to 7 of 18 that have no magnetic order, and made weak magnets' moments several times too large. Its competing phases and elements may have used one too. Put on one zero, their energies agreed within 0.13 meV per atom in nine of ten, but about one magnetic run in fifty ended in another state."}, "notes": ["The moments are spins alone, and a site's is that within a sphere whose radius is about 0.4 of its atom's shortest bond.", "A label such as Ca3 counts that element's sites, in the structure's order.", "The polarisation is averaged over about 0.1 eV.", "r²SCAN+rVV10 can give a metal moments that are too large, or that the real one lacks, and can choose the wrong order."], "caution": "Some of these results are doubtful; see the notes after them.", "values": {"magnetic_order": "ferromagnetic", "kind_of_order_is_decided_in_this_method": false, "net_moment_μB_per_formula_unit": 1.0, "magnetisation_T": 0.035, "site_moments_μB": {"Ca3": 0.04, "Ca5": 0.06}, "spin_polarisation_at_fermi_level_percent": 100, "whole_band_gap_of_the_insulating_spin_eV": 1.56, "list_of_orders": [{"order": "parallel spins", "energy_meV_per_magnetic_atom": 0}, {"order": "no moments", "energy_meV_per_magnetic_atom": 36}]}, "structure": {"cell": {"a": 4.177, "b": 20.509, "c": 7.666}, "sites": [["Ca", "2a", 0, 0, 0], ["Ca", "2b", 0.5, 0, 0.369], ["Ca", "4d", 0, 0.105, 0.6467], ["Ca", "4d", 0, 0.2292, 0.3806], ["Ca", "4e", 0.5, 0.1492, 0.0545], ["P", "2b", 0.5, 0, 0.7521], ["P", "4d", 0, 0.0947, 0.2626], ["P", "4e", 0.5, 0.2095, 0.6742]], "relaxed_in": "r²SCAN+rVV10", "starting_structure": "a calculated one from the Open Quantum Materials Database"}, "ground_state": {"method": "r²SCAN+rVV10", "program": "dft", "energy_above_hull_meV_per_atom": 33}, "notes_on_the_results": {"notes": ["By their coarse meshes of k-points, the list's energies can be several meV off.", "The magnetic order is undecided, since no order with opposed spins was tried. The values are for parallel spins.", "This is the lowest state found from two collinear starts. The list's distances and energies, per magnetic atom, are from rougher runs with fewer k-points, on the structure relaxed from parallel spins. With the two compared states relaxed and with the full k-points, the best other state lies 34 meV per magnetic atom higher. Most of the moment lies outside the spheres of the atoms that count as magnetic, so these energies aren't couplings between those atoms' spins. The atoms that count as magnetic here are half of the Ca.", "It is a half-metal, with its gap in the minority spin."]}}